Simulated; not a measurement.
{"material": "amorphous SiO₂/largely crystalline HfO₂ with an oxide layer of Ge, at 3.6×10¹⁴ cations/cm²", "family": "thinner and thicker dipole layers between amorphous silica and largely crystalline hafnia", "design": {"dopant": "Ge", "codopant": null, "share": 50, "cations": 4}, "added_cations_1e14_per_cm2": {"Ge": 3.63}, "method": "Learned potentials made this structure. NEP89 quenched the two films, and PET-MAD relaxed them, and then, with every mass set to 25 u, melted the middle of the stack at 5000 K, held it at 3200 K for 4.5 ps, cooled it to 1400 K in 9 ps and then to 100 K, and relaxed it. r²SCAN at 500 eV (PAW, Γ point, dipole correction) then relaxed it for up to 12 steps, towards 0.12 eV/Å. Atoms tagged 0 stayed where the potentials put them, and those tagged 2 moved as one body. The undoped stacks' and crystalline oxides' values were calculated beforehand in the DFT code, with the same PAW files. A threshold shift is the vacuum step of a blank, which is the same stack with a layer of HfO₂, less this stack's. The blank's layer has as many cations as this one. What HSE06 adds to the blank is taken from a blank with eight. No cell was tested for whether bonds still join the silica to the hafnia.", "check_against_measurements": "At this dose the method failed its check. With La, Al and Y, mean shifts from the blank were 0.165 V off, where predicting no shift gives 0.166, though the three came out in the measured order. From the stack with no layer, which wasn't the check's zero, they were 0.05 V off. The measured values were interpolated or scaled from other doses, and the other elements and quantities are unchecked at this one. No measured shift was compared for Ge.", "limits": "There is no silicon channel, gate metal or fixed charge, and the layer was put at the interface by hand. The potentials have no explicit long-range electrostatics. PET-MAD's energies favour large dipoles more than r²SCAN's do, so it probably exaggerates differences between layers. The slab's free faces can set its gap. The melt's height is fixed by an assumed volume for each oxide, which the added thickness mostly repeats.", "note": "This is one small glass. Its step scatters from glass to glass by 0.6 to 1.2 V, depending on the layer, so only the mean of many is a prediction. A state's shares are as the DFT code divides it among the atoms, and another division would give other shares.", "zero_of_the_shifts": "The blank only adds HfO₂ to HfO₂, which should shift nothing, yet its vacuum step lies 0.21 ± 0.05 V from that of the stack with no layer, for an unknown cause. So the zero of these shifts is unsure by about that much, and those from the blank were mostly more negative than the measured ones.", "threshold_shift_of_all_cells_V": {"mean": 0.013, "standard_error": 0.075, "cells": 125, "mean_from_the_stack_with_no_layer": 0.232}, "r2SCAN": {"vacuum_step_hafnia_less_silica_eV": -0.387, "slab_gap_eV": 3.489, "highest_filled_state_shares": {"O": 0.96, "Si": 0.0, "Hf": 0.04, "Ge": 0.0}, "lowest_empty_state_shares": {"O": 0.59, "Si": 0.11, "Hf": 0.0, "Ge": 0.3}, "threshold_shift_V": -1.488, "largest_force_left_eV_per_angstrom": 0.071, "dopants": {"Ge": {"effective_coordination_number": 3.85, "oxygen_bond_angstrom": 1.749, "share_of_its_oxygens_on_Si": 0.6, "share_of_its_oxygens_on_Hf": 0.33}}, "Si_O_Si_bridges": 42, "oxygens_on_one_Si": 12, "O_O_bonds": 0}, "structure_from_the_learned_potentials": {"cell_angstrom": [10.5, 10.5, 28.0], "elements": "O Si Si Si O O O Si O O O Si Si O Si O Si Si Si O Si O O Si O O O Si Si O O O O O Si O O Si O O Si O O O O Si O O Si O O O O Si O Si O O O Si Si O O Si O O O O O O O O Hf O O Hf O O O O Hf O O Hf Hf O Hf O O O Hf O Hf O O O O O Hf O Hf O O O Hf O O Hf O O Hf Hf O O Hf O O O O Hf Hf O O O O Hf O Hf O O Hf O O O Hf O O O Hf O Hf O O Hf O O Ge O Ge Ge O O O O Ge O", "tags": "111000111110010001101110010110011100010110000011001010110000011100100001212122111212211222111112212121112212111121222211221111222212112222221121111111111111", "positions_angstrom": [[3.444, 3.715, 12.747], [4.207, 4.542, 11.532], [6.385, 7.368, 9.221], [1.159, 3.825, 6.047], [6.919, 7.622, 6.063], [6.469, 1.469, 6.284], [9.977, 4.348, 10.066], [9.359, 3.064, 10.915], [2.24, 1.586, 10.768], [8.562, 10.374, 10.733], [2.91, 8.033, 13.023], [8.874, 3.632, 6.373], [10.361, 4.846, 8.548], [3.102, 4.338, 15.474], [3.841, 4.795, 5.851], [1.033, 4.197, 7.634], [7.846, 0.888, 6.962], [7.478, 0.926, 10.093], [4.747, 9.86, 9.968], [4.77, 3.497, 5.452], [6.936, 5.915, 11.779], [10.197, 1.941, 10.061], [2.21, 10.467, 13.477], [8.081, 8.376, 6.947], [1.217, 0.791, 8.284], [8.515, 5.454, 12.004], [1.856, 8.238, 7.465], [2.326, 6.641, 12.463], [0.985, 1.087, 9.845], [8.982, 2.022, 6.666], [10.392, 9.069, 8.916], [5.773, 4.782, 11.967], [3.782, 9.868, 11.264], [7.402, 5.854, 14.802], [2.26, 1.358, 7.181], [3.602, 4.779, 7.45], [3.718, 9.927, 8.674], [9.751, 9.338, 10.386], [2.317, 4.683, 5.259], [7.84, 2.437, 10.64], [2.454, 4.16, 14.023], [7.567, 8.204, 8.506], [1.594, 2.268, 6.032], [10.159, 4.002, 5.421], [4.715, 6.122, 5.529], [6.066, 3.047, 6.335], [3.44, 5.984, 11.477], [5.892, 0.511, 10.236], [0.318, 7.854, 7.94], [0.245, 6.421, 8.714], [0.718, 10.195, 10.867], [8.157, 9.908, 6.405], [1.138, 3.197, 14.131], [4.162, 3.597, 8.392], [9.664, 3.105, 12.5], [3.189, 9.224, 14.102], [7.372, 3.883, 5.811], [3.384, 2.216, 7.993], [7.768, 0.681, 8.547], [3.17, 9.232, 7.298], [5.41, 7.195, 6.539], [4.11, 3.898, 10.008], [6.91, 6.247, 10.2], [10.015, 2.959, 14.132], [5.585, 6.609, 8.054], [2.811, 0.039, 6.405], [4.729, 9.765, 14.141], [9.612, 7.793, 6.819], [8.996, 4.578, 7.695], [4.389, 8.449, 6.607], [5.712, 3.369, 7.907], [5.444, 8.422, 9.978], [4.255, 10.439, 22.313], [9.25, 2.068, 18.061], [5.728, 10.44, 20.928], [5.138, 10.281, 18.772], [2.963, 8.696, 22.685], [8.248, 6.938, 20.733], [8.608, 0.03, 17.0], [9.312, 8.719, 18.609], [2.4, 1.69, 17.119], [8.251, 3.439, 20.735], [1.198, 8.683, 19.095], [4.255, 3.44, 22.316], [6.84, 5.192, 21.219], [6.58, 8.756, 19.065], [2.526, 4.958, 17.313], [5.723, 6.94, 20.926], [0.156, 1.689, 22.736], [0.156, 8.691, 22.738], [8.245, 1.87, 16.153], [9.376, 5.097, 18.237], [10.48, 3.47, 18.777], [9.47, 7.42, 13.689], [3.649, 3.057, 17.932], [3.002, 10.44, 20.727], [5.403, 8.688, 22.741], [4.305, 5.441, 18.021], [9.507, 3.439, 22.316], [1.596, 6.862, 17.221], [1.589, 5.194, 21.214], [4.093, 8.349, 18.453], [1.143, 3.397, 17.122], [3.346, 0.199, 18.08], [1.593, 1.691, 21.212], [0.471, 6.943, 20.923], [9.202, 7.099, 16.749], [6.843, 1.69, 21.221], [6.023, 1.635, 19.046], [1.116, 1.673, 19.11], [7.804, 8.656, 17.135], [10.422, 6.95, 18.43], [5.727, 3.44, 20.929], [6.958, 3.568, 17.009], [1.592, 8.692, 21.211], [0.476, 10.441, 20.922], [0.154, 5.191, 22.738], [5.401, 5.191, 22.741], [1.317, 5.143, 19.101], [5.545, 3.532, 18.462], [9.505, 6.94, 22.315], [8.253, 10.434, 20.735], [6.522, 5.149, 19.208], [2.727, 8.808, 15.547], [5.802, 10.026, 16.894], [10.131, 0.118, 18.474], [3.0, 3.442, 20.731], [9.51, 10.437, 22.315], [8.214, 5.192, 22.689], [8.216, 1.692, 22.69], [2.396, 8.875, 17.5], [2.96, 5.196, 22.685], [9.582, 1.51, 14.685], [6.605, 1.389, 15.14], [6.841, 8.69, 21.219], [2.996, 6.949, 20.729], [0.475, 3.442, 20.923], [2.964, 1.693, 22.684], [4.252, 6.942, 22.314], [5.404, 1.69, 22.741], [5.474, 6.888, 18.722], [1.015, 0.012, 17.06], [8.214, 8.689, 22.692], [8.068, 5.309, 16.548], [1.931, 5.657, 13.665], [6.694, 6.848, 17.194], [7.722, 7.414, 14.128], [6.738, 7.276, 12.644], [9.745, 6.75, 12.124], [2.38, 0.174, 11.807], [9.238, 7.985, 11.004], [3.727, 1.286, 15.682], [9.155, 3.82, 15.293], [0.926, 6.774, 11.634], [5.226, 0.395, 15.426], [7.487, 8.765, 15.134]]}, "structure_after_r2SCAN": {"cell_angstrom": [10.5, 10.5, 28.0], "elements": "O Si Si Si O O O Si O O O Si Si O Si O Si Si Si O Si O O Si O O O Si Si O O O O O Si O O Si O O Si O O O O Si O O Si O O O O Si O Si O O O Si Si O O Si O O O O O O O O Hf O O Hf O O O O Hf O O Hf Hf O Hf O O O Hf O Hf O O O O O Hf O Hf O O O Hf O O Hf O O Hf Hf O O Hf O O O O Hf Hf O O O O Hf O Hf O O Hf O O O Hf O O O Hf O Hf O O Hf O O Ge O Ge Ge O O O O Ge O", "tags": "111000111110010001101110010110011100010110000011001010110000011100100001212122111212211222111112212121112212111121222211221111222212112222221121111111111111", "positions_angstrom": [[3.566, 3.442, 12.654], [4.297, 4.336, 11.5], [6.385, 7.361, 9.223], [1.159, 3.825, 6.047], [6.919, 7.622, 6.063], [6.469, 1.469, 6.284], [10.078, 4.221, 10.019], [9.384, 2.989, 10.912], [2.21, 1.494, 10.837], [8.528, 10.255, 10.722], [2.818, 7.819, 12.837], [8.874, 3.632, 6.373], [10.361, 4.846, 8.548], [3.286, 3.929, 15.34], [3.841, 4.795, 5.851], [1.033, 4.197, 7.634], [7.846, 0.888, 6.962], [7.486, 0.87, 10.103], [4.744, 9.846, 9.976], [4.77, 3.497, 5.452], [6.998, 5.67, 11.671], [10.171, 1.819, 10.064], [2.311, 10.209, 13.521], [8.081, 8.376, 6.947], [1.217, 0.791, 8.284], [8.579, 5.18, 11.744], [1.856, 8.238, 7.465], [2.357, 6.352, 12.388], [0.988, 1.008, 9.868], [8.982, 2.022, 6.666], [10.392, 9.069, 8.916], [5.879, 4.51, 11.837], [3.779, 9.83, 11.261], [7.639, 5.251, 14.715], [2.26, 1.358, 7.181], [3.602, 4.779, 7.45], [3.718, 9.927, 8.674], [9.758, 9.257, 10.41], [2.317, 4.683, 5.259], [7.859, 2.376, 10.65], [2.571, 3.845, 13.921], [7.567, 8.204, 8.506], [1.594, 2.268, 6.032], [10.159, 4.002, 5.421], [4.715, 6.122, 5.529], [6.066, 3.047, 6.335], [3.562, 5.781, 11.469], [5.89, 0.493, 10.231], [0.318, 7.854, 7.94], [0.245, 6.421, 8.714], [0.723, 10.098, 10.889], [8.157, 9.908, 6.405], [1.296, 2.833, 13.978], [4.162, 3.597, 8.392], [9.748, 2.924, 12.483], [3.289, 8.879, 13.984], [7.372, 3.883, 5.811], [3.384, 2.216, 7.993], [7.768, 0.681, 8.547], [3.17, 9.232, 7.298], [5.41, 7.195, 6.539], [4.108, 3.77, 9.983], [6.897, 6.202, 10.156], [10.178, 2.582, 14.059], [5.585, 6.609, 8.054], [2.811, 0.039, 6.405], [4.868, 9.288, 13.965], [9.612, 7.793, 6.819], [8.996, 4.578, 7.695], [4.389, 8.449, 6.607], [5.712, 3.369, 7.907], [5.453, 8.41, 9.985], [4.575, 9.764, 22.181], [9.504, 1.442, 17.937], [6.048, 9.765, 20.796], [5.332, 9.624, 18.686], [3.283, 8.022, 22.553], [8.568, 6.263, 20.602], [8.83, -0.585, 16.897], [9.565, 8.095, 18.518], [2.625, 1.034, 17.022], [8.571, 2.764, 20.603], [1.466, 8.008, 18.976], [4.575, 2.765, 22.184], [7.159, 4.517, 21.088], [6.814, 8.103, 18.952], [2.77, 4.313, 17.233], [6.042, 6.266, 20.794], [0.476, 1.014, 22.604], [0.476, 8.016, 22.606], [8.475, 1.263, 16.045], [9.629, 4.457, 18.141], [10.731, 2.826, 18.67], [9.612, 6.933, 13.618], [3.888, 2.417, 17.784], [3.322, 9.766, 20.595], [5.723, 8.013, 22.609], [4.548, 4.764, 17.966], [9.827, 2.764, 22.184], [1.818, 6.221, 17.093], [1.909, 4.519, 21.082], [4.333, 7.687, 18.292], [1.389, 2.751, 17.002], [3.554, -0.458, 17.971], [1.912, 1.016, 21.081], [0.791, 6.268, 20.791], [9.397, 6.474, 16.678], [7.162, 1.015, 21.089], [6.254, 0.966, 18.93], [1.366, 1.02, 18.989], [8.016, 8.044, 17.094], [10.666, 6.317, 18.32], [6.047, 2.766, 20.797], [7.184, 2.883, 16.908], [1.912, 8.017, 21.08], [0.796, 9.766, 20.79], [0.474, 4.516, 22.607], [5.721, 4.516, 22.61], [1.571, 4.49, 18.985], [5.782, 2.864, 18.372], [9.825, 6.265, 22.184], [8.573, 9.759, 20.603], [6.813, 4.488, 19.06], [2.923, 8.309, 15.405], [5.991, 9.425, 16.804], [10.365, -0.511, 18.358], [3.32, 2.767, 20.6], [9.83, 9.762, 22.183], [8.534, 4.517, 22.557], [8.536, 1.017, 22.558], [2.629, 8.218, 17.361], [3.28, 4.521, 22.553], [9.777, 1.081, 14.499], [6.863, 0.744, 15.02], [7.161, 8.015, 21.087], [3.316, 6.274, 20.598], [0.795, 2.767, 20.791], [3.284, 1.018, 22.552], [4.572, 6.267, 22.182], [5.724, 1.015, 22.61], [5.695, 6.226, 18.632], [1.225, -0.64, 16.944], [8.534, 8.014, 22.56], [8.251, 4.698, 16.516], [2.05, 5.355, 13.608], [6.877, 6.235, 17.081], [7.892, 6.852, 14.135], [6.858, 6.908, 12.687], [9.823, 6.465, 11.982], [2.363, 0.067, 11.864], [9.36, 7.868, 11.032], [3.979, 0.702, 15.599], [9.392, 3.338, 15.303], [0.987, 6.358, 11.499], [5.459, -0.212, 15.32], [7.635, 8.201, 15.12]]}, "run_times": ["melt and quench of 2 cells with the learned potential PET-MAD, 64 runs (156 atoms): 2,518 to 5,607 s each on 4 vCPUs (AMD EPYC, Intel Xeon).", "r²SCAN relaxation, 128 runs (156 atoms): 89 to 1,239 s each on 16 vCPUs (AMD EPYC, Intel Xeon).", "HSE06 single point, 3 runs (156 atoms): 444 to 1,556 s each on 16 vCPUs (AMD EPYC, Intel Xeon)."]}